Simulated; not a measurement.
{"formula": "Pb2ZrTiO6", "space_group": "Cm", "property": "spontaneous polarisation and its reversal", "method": {"name": "r²SCAN, by the Berry phase along a path from a relaxed non-polar structure, at 0 K", "program": "The DFT code, with our own scripts for that structure, the path, the branch and the barrier", "known_error": "In our tests on 22 ferroelectric phases, the polarisation at 0 K was typically 28% from the one measured at finite temperature and usually too high, by half or more in all five with barriers under 5 meV per atom. At worst it was 6.6 times the measured one in SrBi₂Ta₂O₉ and 3.5 times in Sn₂P₂S₆, or 1.9 and 2.3 times other published values, which we took up only after seeing those misses. No measurement tests the barrier or the field."}, "notes": ["The polarisation is the change from the reference, a non-polar structure halfway to the reversed crystal, on the one branch that the Berry phase follows over 6 points of a path from there to the crystal, which are interpolated and not relaxed. It is the charge that this route carries, and one that moves other atoms, or turns whole molecules, can give another size or the opposite sign.", "The components add as vectors along the cell's oblique axes, and so aren't projections.", "The reference was relaxed with its symmetry held, and is given with its own axes, origin and order of sites.", "The shifts of the crystal's sites run from the reference to the crystal, and are measured from the mean of the O atoms.", "The reference is the top of the path. Another route could be easier.", "The ideal field comes from the path's steepest slope of the energy against the polarisation, with the whole crystal turning over at once. Real crystals switch at far lower fields, by moving the walls between domains, if they don't break down first.", "Where a cation has a lone pair, as Pb, Bi and Sn can, r²SCAN can greatly overstate the polar distortion, as it did in PbTiO₃ and Sn₂P₂S₆.", "The values leave out spin–orbit coupling.", "The remaining notes are on the crystal's structure and ground state.", "In a wide-gap oxide of Ti, V, Nb, Ta, Mo or W, the gap in r²SCAN is typically 0 to 15% below the measured edge of absorption, by our tests.", "With spin–orbit coupling a gap in r²SCAN is usually too narrow, so it needn't be nearer the real one than the gap without."], "caution": "Some of these results are doubtful; see the notes after them.", "structure": {"cell": {"a": 5.962, "b": 5.804, "c": 7.983, "beta": 90.44}, "sites": [["Pb", "2a", 0, 0, 0], ["Pb", "2a", 0.001, 0, 0.5207], ["Zr", "2a", 0.4454, 0, 0.2727], ["Ti", "2a", 0.4693, 0, 0.7731], ["O", "2a", 0.3984, 0, 0.0136], ["O", "2a", 0.4001, 0, 0.5399], ["O", "4b", 0.1559, 0.2506, 0.7797], ["O", "4b", 0.1641, 0.2363, 0.2844]], "relaxed_in": "r²SCAN", "starting_structure": "a calculated one from the Materials Project"}, "values": {"spontaneous_polarisation_μC_per_cm2": 85.4, "switching_barrier_upper_bound_meV_per_atom": 45.9, "polar_well_depth_upper_bound_meV_per_atom": 45.9, "ideal_switching_field_upper_bound_MV_per_cm": 10.7, "its_components_along_the_axes_μC_per_cm2": {"a": 82.8, "c": -20.3}, "quanta_between_branches_μC_per_cm2": {"a": 69.2, "c": 92.6}, "shifts_along_the_polarisation_Å": {"Pb1": 0.8, "Pb2": 0.37, "Zr": 0.24, "Ti": 0.38, "O1": -0.13, "O2": 0.06, "O3": 0.0, "O4": 0.04}, "reference_band_gap_eV": 1.93, "reference_energy_above_the_crystal_meV_per_atom": 45.9, "reference_structure": {"space_group": "C2/m", "cell": {"a": 5.783, "b": 5.743, "c": 8.076, "beta": 90.39}, "sites": [["Pb", "4i", 0.4615, 0, 0.7359], ["Zr", "2a", 0, 0, 0], ["Ti", "2c", 0, 0, 0.5], ["O", "4e", 0.25, 0.25, 0], ["O", "4f", 0.25, 0.25, 0.5], ["O", "4i", 0.0156, 0, 0.7368]]}}, "measured": ["Measured on PbZr0.5Ti0.5O3 (alloy): spontaneous polarisation 35.7 μC/cm² (MOD film on platinum, annealed at 700 C).", "Measured on PbZr0.5Ti0.5O3 (alloy): spontaneous polarisation 35.7 μC/cm² (film, on platinum, annealed at 700 C)."], "ground_state": {"method": "r²SCAN", "program": "dft", "energy_above_hull_meV_per_atom": 29, "magnetic_order": "none"}, "notes_on_the_results": {"notes": ["The path has a gap at every point that was calculated.", "The search went on to far references, which take a large shear, or a shift of over 1.2 Å for some atom or 0.56 Å as a root mean square, but any that DFT was given couldn't be relaxed, or changed too far as it relaxed.", "The remaining notes are on the crystal's structure and ground state.", "The crystal's relaxation began in space group P1 with 10 atoms in the primitive cell, and ended within 0.03 Å of the higher symmetry of space group Cm.", "Another structure of this formula, one from the Materials Project in space group P4mm, lies 8 meV per atom below the crystal."]}, "run_times": {"this_property": ["r²SCAN relaxation (10 atoms, 64 k-points, 11 steps): 25 s on 4 vCPUs (AMD EPYC).", "r²SCAN relaxation, 3 runs (10 atoms): from 14 s (640 k-points, 4 steps) to 20 s (64 k-points, 24 steps) on 16 vCPUs (AMD EPYC), summing to 52 s.", "r²SCAN single point (10 atoms, 300 k-points): 15 s on 4 vCPUs (AMD EPYC).", "r²SCAN single point with band energies, 2 runs (10 atoms, 64 k-points): 6 s (bands at 5 k-points) and 11 s (bands at 133 k-points) on 4 vCPUs (AMD EPYC).", "r²SCAN single point with Berry-phase polarisation, 6 runs (10 atoms, 320 k-points): 42 to 57 s each on 4 vCPUs (AMD EPYC), summing to 5.2 min.", "Together these used 38 vCPU-minutes."]}}